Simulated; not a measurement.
{"formula": "C20H24N2O6", "space_group": "P-1", "property": "Bader charges", "method": {"name": "r²SCAN+rVV10, with Bader's analysis of the density", "program": "our DFT code", "known_error": "In our tests on over 100 crystals, our DFT code's and VASP's mean charges of an element differed by 0.01 e in the median, and by about 0.3 e at most, in perchlorates, where our DFT code's match a calculation with all the electrons."}, "notes": ["Sites are numbered by element in the order of the structure's list, and are given only where an element's atoms differ by 0.05 e or more.", "A Bader charge is not an oxidation state: in a salt it's usually smaller, and in an alloy it also counts how the atoms share the space.", "Our own script averages the atoms' charges, and gives any maximum of the density on a bond between two like atoms of a non-metal or metalloid to those atoms.", "The remaining notes are on the crystal's structure and ground state.", "In a crystal of molecules, the gap in r²SCAN+rVV10 was typically 35 to 45% narrower than by G₀W₀ in our tests."], "structure": {"cell": {"a": 7.36, "b": 7.685, "c": 8.922, "alpha": 89.43, "beta": 74.75, "gamma": 65.93}, "sites": [["C", "2i", 0.0105, 0.2711, 0.0624], ["C", "2i", 0.1484, 0.8054, 0.6877], ["C", "2i", 0.2419, 0.471, 0.7277], ["C", "2i", 0.268, 0.4144, 0.3148], ["C", "2i", 0.3054, 0.0904, 0.4009], ["C", "2i", 0.3223, 0.5252, 0.2038], ["C", "2i", 0.3638, 0.2146, 0.2873], ["C", "2i", 0.4311, 0.7609, 0.9657], ["C", "2i", 0.4725, 0.4406, 0.0599], ["C", "2i", 0.4836, 0.8711, 0.8533], ["H", "2i", 0.0565, 0.1204, 0.0287], ["H", "2i", 0.0689, 0.6432, 0.0182], ["H", "2i", 0.1101, 0.0966, 0.5968], ["H", "2i", 0.1482, 0.296, 0.0567], ["H", "2i", 0.1354, 0.4079, 0.7202], ["H", "2i", 0.1491, 0.4847, 0.4229], ["H", "2i", 0.2604, 0.7481, 0.5719], ["H", "2i", 0.2458, 0.6796, 0.231], ["H", "2i", 0.3296, 0.3972, 0.8079], ["H", "2i", 0.3509, 0.4487, 0.6128], ["H", "2i", 0.3138, 0.8337, 0.0743], ["H", "2i", 0.4088, 1.0261, 0.8734], ["O", "2i", 0.0504, 0.9817, 0.7255], ["O", "2i", 0.1392, 0.1873, 0.5187], ["O", "2i", 0.4005, 0.9161, 0.3845], ["N", "2i", 0.1292, 0.6743, 0.7805]], "relaxed_in": "r²SCAN+rVV10", "starting_structure": "a measured one from the Crystallography Open Database"}, "values": {"mean_charges_e": {"C": 0.36, "H": 0.12, "O": -1.24, "N": -1.32}, "charges_of_unlike_sites_e": {"C1": 0.33, "C2": 1.5, "C3": 0.35, "C4": -0.04, "C5": 1.68, "C6": -0.05, "C7": -0.03, "C8": -0.05, "C9": -0.03, "C10": -0.03, "H1": 0.08, "H2": 0.04, "H3": 0.66, "H4": 0.04, "H5": 0.06, "H6": 0.09, "H7": 0.11, "H8": 0.08, "H9": 0.05, "H10": 0.05, "H11": 0.08, "H12": 0.08}, "mean_basin_volumes_Å3": {"C": 9.1, "H": 5.5, "O": 17.3, "N": 11.0}}, "ground_state": {"method": "r²SCAN+rVV10", "program": "our DFT code", "energy_above_hull_meV_per_atom": 149, "magnetic_order": "none"}, "notes_on_the_results": {"notes": ["The remaining notes are on the crystal's structure and ground state.", "Its volume ends 6% smaller than in the measured structure from which it began. The calculation leaves out thermal and zero-point expansion."]}, "run_times": {"this_property": ["Our DFT code, r²SCAN+rVV10 single point with Bader charges (52 atoms, 100 k-points): 31 s on 16 vCPUs (Intel Xeon)."]}}